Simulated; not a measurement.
{"formula": "ScPd8Ag2", "space_group": "C2/m", "property": "relaxed structure and formation energy", "method": {"name": "r²SCAN", "program": "dft", "known_error": "On alloys and other crystals with few anions or none in our tests, it missed measured formation enthalpies by 0.05 eV per atom and volumes by 1.5% on average. Its competing phases and elements may have used any of our builds. Put on one zero, their energies agreed within 0.13 meV per atom in nine of ten, but about one magnetic run in fifty ended in another state."}, "notes": ["A learned potential took the relaxation's first steps, and DFT finished it. No distortion of lower symmetry was looked for, except any that an order of spins or orbitals brings, so the crystal may be unstable against one.", "The hull is built from a list of measured and predicted phases of these elements, in the same method. Most of those were relaxed by a learned potential and then loosely by DFT, which in a few left the potential's cell as it was.", "In our tests the cohesive energies of 22 transition metals missed by 0.4 eV per atom on average, and a compound carries its elements' errors in proportion.", "The states at the Fermi level are averaged over about 0.1 eV.", "A label such as Pd1 counts that element's sites, in the structure's order.", "The formation energy is relative to hcp Sc (ferromagnetic in r²SCAN, unlike the real metal; the moments lower that metal by about 40 meV per Sc atom), fcc Pd (ferromagnetic in r²SCAN, unlike the real metal; the moments lower that metal by about 10 meV per Pd atom) and fcc Ag.", "Our list of phases has no other structure of this formula, so none was compared."], "values": {"formation_energy_eV_per_atom": -0.351, "energy_above_hull_meV_per_atom": 11, "cohesive_energy_eV_per_atom": 4.22, "band_gap_eV": 0.0, "states_at_fermi_level_per_eV_per_atom": 0.68, "unenhanced_sommerfeld_coefficient_mJ_per_K2_per_mol_of_atoms": 1.61, "density_g_per_cm3": 10.75, "volume_Å3_per_atom": 15.61, "magnetic_order": "none", "dimensions_of_bonding": 3, "is_polar": false, "nearest_neighbours_Å": {"Pd–Pd": 2.76, "Sc–Pd": 2.77, "Pd–Ag": 2.8}, "neighbours": {"Sc": "12 Pd at 2.77 to 2.81 Å [cuboctahedron]", "Pd1": "8 Pd (1 at 2.76, 2 at 2.77 and 5 at 2.82 Å), 1 Sc at 2.78 Å and 3 Ag (2 at 2.82 and 1 at 2.83 Å) [cuboctahedron]", "Pd2": "1 Sc at 2.79 Å, 8 Pd at 2.79 to 2.84 Å and 3 Ag (1 at 2.80 and 2 at 2.81 Å) [cuboctahedron]", "Pd3": "2 Sc at 2.77 Å, 7 Pd at 2.78 to 2.84 Å and 3 Ag (2 at 2.83 and 1 at 2.84 Å) [cuboctahedron]", "Pd4": "9 Pd at 2.77 to 2.82 Å, 1 Ag at 2.80 Å and 2 Sc at 2.81 Å [cuboctahedron]", "Ag": "10 Pd at 2.80 to 2.84 Å and 2 Ag at 2.83 Å [cuboctahedron]"}, "shortest_distances_of_other_pairs_Å": {"Sc–Ag": 3.95, "Sc–Sc": 3.97}, "lowest_mixture_of_other_formulas": [{"formula": "PdAg", "space_group": "R-3m", "share_of_atoms": 0.364, "formation_energy_eV_per_atom": -0.076, "structure_is_from": "the Materials Project"}, {"formula": "ScPd5", "space_group": "Cmmm", "share_of_atoms": 0.364, "formation_energy_eV_per_atom": -0.607, "structure_is_from": "OQMD"}, {"formula": "ScPd8", "space_group": "I4/mmm", "share_of_atoms": 0.273, "formation_energy_eV_per_atom": -0.417, "structure_is_from": "Alexandria"}], "energy_above_that_mixture_meV_per_atom": 11}, "structure": {"cell": {"a": 14.266, "b": 3.973, "c": 6.294, "beta": 105.7}, "sites": [["Sc", "2a", 0, 0, 0], ["Pd", "4i", 0.0886, 0, 0.4511], ["Pd", "4i", 0.1806, 0, 0.9089], ["Pd", "4i", 0.3659, 0, 0.8228], ["Pd", "4i", 0.4551, 0, 0.2732], ["Ag", "4i", 0.2731, 0, 0.3622]], "relaxed_in": "r²SCAN", "before_relaxation": {"source": "a calculated one from the Alexandria database", "space_group": "C2/m", "cell": {"a": 14.408, "b": 4.017, "c": 6.345, "beta": 105.47}, "sites": [["Sc", "2a", 0, 0, 0], ["Pd", "4i", 0.0885, 0, 0.4509], ["Pd", "4i", 0.1802, 0, 0.9087], ["Pd", "4i", 0.3661, 0, 0.8236], ["Pd", "4i", 0.4553, 0, 0.2736], ["Ag", "4i", 0.273, 0, 0.3621]]}}, "notes_on_the_results": {"notes": ["No lower state came from starting with parallel or opposed spins."]}, "run_times": {"relaxation_and_ground_state": ["The learned potential PET-MAD, first guess at the structure, which DFT may not use (11 atoms): 15 s on 4 vCPUs (AMD EPYC).", "r²SCAN single point, 2 runs (11 atoms): 9 s (200 k-points, light settings) and 17 s (72 k-points, spin-polarised) on 4 vCPUs (AMD EPYC).", "r²SCAN single point, 12 runs (11 atoms): from 9 s to 19 s (both of those: 200 k-points, spin-polarised, light settings) on 16 vCPUs (AMD EPYC), summing to 2.6 min.", "r²SCAN relaxation (11 atoms, 225 k-points, 6 steps): 14 s on 16 vCPUs (AMD EPYC).", "r²SCAN single point with band energies (11 atoms, 280 k-points, bands at 348 k-points): 24 s on 16 vCPUs (AMD EPYC).", "Together these used 54 vCPU-minutes."]}}